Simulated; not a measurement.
{"formula": "PtGaAl4", "space_group": "I4_1/amd", "property": "plasma frequency and Fermi velocity", "method": {"name": "r²SCAN", "program": "The DFT code and BoltzTraP2 26.3.1", "known_error": "In our tests on 28 metals, its plasma frequencies missed the measured ones by 13% in the median and were mostly too high, most of all in the magnets Fe and FeSn, at 1.7 and 2.6 times the measured."}, "notes": ["BoltzTraP2 interpolated the bands from 438 irreducible k-points. The sums over the Fermi surface are at 300 K, without spin–orbit coupling. The plasma frequency is Drude's, unscreened. All electrons are taken to have one mean free path λ, which isn't calculated. Correlations that make electrons heavier are left out."], "structure": {"origin_choice": 2, "cell": {"a": 5.952, "c": 11.906}, "sites": [["Pt", "4a", 0, 0.75, 0.125], ["Ga", "4b", 0, 0.25, 0.375], ["Al", "16f", 0.2378, 0, 0]], "relaxed_in": "r²SCAN", "starting_structure": "a calculated one from the Alexandria database"}, "values": {"plasma_frequency_eV": 5.6, "rms_fermi_velocity_1e5_m_per_s": 9.79, "resistivity_times_mean_free_path_1e-16_ohm_m2": 16.8, "lowest_plasma_frequency_eV": 5.53, "highest_plasma_frequency_eV": 5.75, "resistivity_times_mean_free_path_along_best_axis_1e-16_ohm_m2": 16.3, "resistivity_times_mean_free_path_along_worst_axis_1e-16_ohm_m2": 17.1}, "ground_state": {"method": "r²SCAN", "program": "dft", "energy_above_hull_meV_per_atom": 0, "magnetic_order": "none"}, "notes_on_the_results": {"notes": ["The plasma frequency is 5.53 eV in the ab plane and 5.75 along c, with a root mean square of 5.60. On their own k-mesh, these sums have 0.22 states per eV and atom at the Fermi level.", "The resistivity times λ is 17.1 × 10⁻¹⁶ Ω m² in the ab plane and 16.3 along c, with a harmonic mean of 16.8.", "The remaining notes are on the crystal's structure and ground state.", "The crystal's relaxation began in space group Imma with 12 atoms in the primitive cell, and ended within 0.03 Å of the higher symmetry of space group I4_1/amd."]}, "run_times": {"this_property": ["r²SCAN single point with band energies, 5 runs (12 atoms, 200 k-points): from 6 s (bands at 66 k-points) to 16 s (bands at 320 k-points) on 16 vCPUs (AMD EPYC), summing to 59 s.", "BoltzTraP2, band interpolation and Boltzmann transport, 3 runs (12 atoms, 4 bands): from 6 s (66 irreducible k-points) to 9 s (438 irreducible k-points) on 4 vCPUs (AMD EPYC), summing to 22 s.", "Together these used 17 vCPU-minutes."]}}